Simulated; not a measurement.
{"material": "amorphous SiO₂/largely crystalline HfO₂ with an oxide layer of 75% Sr and 25% Ge", "family": "dipole layers between amorphous silica and largely crystalline hafnia", "design": {"dopant": "Ge", "codopant": "Sr", "share": 75}, "added_cations_1e14_per_cm2": {"Ge": 1.81, "Sr": 5.44}, "method": "Learned potentials made this structure. NEP89 quenched the two films, and PET-MAD relaxed them, and then, with every mass set to 25 u, melted the middle of the stack at 5000 K, held it at 3200 K for 4.5 ps, cooled it to 1400 K in 9 ps and then to 100 K, and relaxed it. r²SCAN at 500 eV (PAW, Γ point, dipole correction) then relaxed it for up to 12 steps, towards 0.12 eV/Å. Atoms tagged 0 stayed where the potentials put them, and those tagged 2 moved as one body. The undoped stacks' and crystalline oxides' values were calculated beforehand in the DFT code, with the same PAW files. A threshold shift is the vacuum step of a blank, which is the same stack with a layer of HfO₂, less this stack's.", "check_against_measurements": "This method missed its check: for six elements, differences between mean shifts were 0.32 V off, where 0.25 was allowed and predicting no change gives 0.44. That supports a large change's direction, and not its size. The other quantities are unchecked. No measured shift was compared for Ge. Measured with Sr alone, in other stacks: the most negative of five caps of unknown dose (Kirsch et al., Applied Physics Letters, 2008), whose shifts were 0.25 to 0.6 V in size (Sivasubramani et al., VLSI Symposium 2007).", "limits": "There is no silicon channel, gate metal or fixed charge, and the layer was put at the interface by hand. The potentials have no explicit long-range electrostatics. PET-MAD's energies favour large dipoles more than r²SCAN's do, so it probably exaggerates differences between layers. The slab's free faces can set its gap. The melt's height is fixed by an assumed volume for each oxide, which the added thickness mostly repeats.", "note": "This is one small glass. Its step scatters from glass to glass by 0.6 to 1.2 V, depending on the layer, so only the mean of many is a prediction. A state's shares are as the DFT code divides it among the atoms, and another division would give other shares.", "zero_of_the_shifts": "The blank only adds HfO₂ to HfO₂, which should shift nothing, yet its vacuum step lies 0.26 ± 0.05 V from that of the stack with no layer, for an unknown cause. So the zero of these shifts is unsure by about that much, and those from the blank were mostly more negative than the measured ones.", "threshold_shift_of_all_cells_V": {"mean": -0.923, "standard_error": 0.083, "cells": 128, "mean_from_the_stack_with_no_layer": -0.659}, "r2SCAN": {"vacuum_step_hafnia_less_silica_eV": 0.152, "slab_gap_eV": 3.881, "highest_filled_state_shares": {"Si": 0.0, "O": 0.95, "Hf": 0.05, "Sr": 0.0, "Ge": 0.0}, "lowest_empty_state_shares": {"Si": 0.18, "O": 0.69, "Hf": 0.02, "Sr": 0.1, "Ge": 0.01}, "threshold_shift_V": -1.947, "largest_force_left_eV_per_angstrom": 0.128, "dopants": {"Ge": {"effective_coordination_number": 3.96, "oxygen_bond_angstrom": 1.763, "share_of_its_oxygens_on_Si": 0.12, "share_of_its_oxygens_on_Hf": 0.75}, "Sr": {"effective_coordination_number": 5.53, "oxygen_bond_angstrom": 2.541, "share_of_its_oxygens_on_Si": 0.4, "share_of_its_oxygens_on_Hf": 0.6}}, "Si_O_Si_bridges": 44, "oxygens_on_one_Si": 8, "O_O_bonds": 0}, "structure_from_the_learned_potentials": {"cell_angstrom": [10.5, 10.5, 29.0], "elements": "Si O O Si O O Si O O O O O O O O O O O Si Si O Si O O O O Si Si O O Si O O Si Si O Si O Si Si O O O O Si Si O O O O O O O Si Si O O O Si Si Si O O Si O O O Si O O O Si O O O O Hf O O O O Hf O O O O Hf O O O O O O Hf O Hf O O Hf O O O O Hf Hf Hf Hf Hf O Hf Hf Hf Hf O Hf Hf Hf O Hf O O O O Hf O Hf O O O O O O O O O O Hf O O Hf O Hf O O Sr O Sr O O O O O O O Sr Sr O Ge O Sr Sr Ge", "tags": "001001101000110110010000100110111011001001111000011011011100100101110101111211211112112222121222212212221121211121221122111221112212122211222112111111111111111111", "positions_angstrom": [[9.808, 4.388, 5.958], [6.827, 3.411, 7.752], [6.852, 6.008, 15.848], [0.954, 9.727, 6.406], [6.502, 7.398, 5.41], [4.834, 6.649, 9.847], [2.942, 4.454, 9.059], [2.878, 5.903, 8.314], [8.622, 7.65, 9.74], [0.759, 0.532, 5.42], [5.803, 4.938, 5.962], [9.678, 7.114, 7.414], [5.08, 5.765, 12.226], [4.567, 4.041, 14.836], [9.866, 4.404, 7.573], [3.078, 8.384, 9.178], [0.967, 1.36, 10.759], [4.779, 7.23, 7.247], [6.358, 0.833, 6.394], [9.886, 1.653, 10.619], [8.28, 4.0, 5.564], [10.03, 7.358, 5.85], [0.396, 3.266, 5.465], [7.738, 0.859, 7.292], [6.352, 4.378, 10.307], [0.888, 8.255, 5.724], [6.811, 3.658, 6.156], [9.976, 7.038, 10.507], [2.35, 9.741, 11.469], [4.859, 0.7, 7.11], [10.459, 4.21, 9.048], [2.96, 7.251, 11.541], [6.116, 3.371, 12.74], [3.263, 0.778, 7.544], [5.836, 3.391, 9.083], [3.141, 4.739, 10.666], [3.914, 7.117, 8.59], [10.159, 9.804, 7.428], [5.649, 3.0, 14.273], [6.037, 6.415, 6.605], [4.265, 3.652, 8.571], [7.366, 9.538, 17.372], [5.743, 1.924, 9.778], [1.514, 3.756, 8.895], [3.973, 6.038, 11.102], [0.844, 1.93, 6.27], [7.196, 6.24, 7.764], [6.655, 10.052, 5.412], [10.175, 5.834, 5.284], [3.38, 0.817, 9.137], [10.324, 5.6, 9.885], [2.39, 1.992, 6.833], [0.708, 8.051, 10.25], [4.527, 0.939, 10.306], [7.415, 8.677, 5.807], [1.635, 1.158, 13.316], [9.68, 3.123, 9.958], [5.29, 10.121, 10.781], [9.21, 0.554, 7.939], [8.287, 7.394, 8.182], [2.107, 0.863, 11.834], [6.299, 2.237, 5.549], [8.869, 8.301, 5.162], [2.237, 8.412, 10.58], [10.222, 1.77, 7.47], [7.651, 5.518, 12.506], [9.062, 1.408, 11.952], [6.36, 4.736, 11.926], [7.6, 8.695, 7.449], [9.177, 0.555, 9.551], [2.43, 9.941, 7.074], [8.26, 7.008, 12.997], [4.364, 0.026, 18.121], [4.386, 5.331, 17.916], [6.283, 5.069, 20.207], [6.252, 8.966, 23.826], [0.123, 3.508, 17.04], [4.033, 8.073, 19.203], [2.754, 8.968, 23.828], [10.334, 2.802, 18.853], [1.096, 0.259, 18.091], [9.682, 0.118, 17.33], [9.472, 4.385, 15.575], [4.499, 6.563, 21.824], [4.083, 2.577, 17.351], [8.227, 1.368, 17.869], [4.497, 2.565, 23.4], [9.75, 6.527, 23.785], [1.001, 9.288, 22.015], [2.751, 3.714, 23.838], [9.58, 9.055, 16.16], [6.248, 1.272, 23.771], [2.696, 0.153, 20.164], [2.751, 10.403, 22.294], [0.993, 1.317, 21.815], [6.253, 10.403, 22.298], [4.497, 1.312, 21.814], [2.484, 8.817, 16.725], [9.752, 10.407, 22.301], [9.752, 8.97, 23.833], [9.688, 5.41, 20.143], [4.502, 9.286, 22.009], [8.001, 1.316, 21.819], [4.502, 7.819, 23.405], [0.975, 1.496, 19.769], [7.733, 1.364, 19.754], [0.998, 2.565, 23.405], [3.483, 4.386, 16.446], [6.246, 3.714, 23.828], [4.166, 1.783, 19.263], [7.932, 5.772, 19.198], [1.016, 6.045, 19.572], [8.004, 7.819, 23.405], [8.798, 6.874, 17.663], [6.249, 5.154, 22.304], [2.75, 5.154, 22.31], [7.801, 7.817, 16.289], [7.969, 4.287, 17.82], [1.002, 7.821, 23.41], [9.749, 1.274, 23.775], [7.233, 8.183, 12.607], [5.42, 8.193, 16.583], [7.049, 3.188, 15.215], [9.751, 5.157, 22.311], [8.004, 6.565, 21.823], [2.473, 9.252, 18.679], [9.652, 0.361, 20.071], [6.506, 10.302, 20.059], [8.002, 4.039, 22.018], [8.005, 9.288, 22.012], [2.517, 2.746, 19.655], [2.751, 6.526, 23.781], [6.514, 7.268, 19.09], [2.747, 1.272, 23.766], [1.0, 4.04, 22.023], [6.254, 6.523, 23.775], [4.675, 6.165, 19.612], [0.999, 5.238, 17.74], [4.496, 4.036, 22.013], [7.999, 2.568, 23.405], [9.748, 3.716, 23.837], [5.803, 9.059, 18.562], [1.062, 7.886, 18.975], [0.997, 6.568, 21.827], [2.852, 0.836, 15.462], [1.775, 3.356, 15.951], [4.871, 8.649, 12.642], [6.063, 2.359, 19.396], [2.799, 5.488, 20.207], [8.766, 7.167, 14.51], [10.213, 1.567, 16.097], [3.572, 1.529, 11.505], [5.201, 1.486, 14.488], [3.766, 9.076, 14.524], [7.636, 10.017, 11.144], [10.078, 2.434, 13.916], [9.633, 7.08, 12.061], [7.774, 4.59, 16.088], [3.076, 6.379, 15.661], [6.18, 1.343, 16.705], [0.58, 7.11, 16.131], [3.813, 7.97, 15.861]]}, "structure_after_r2SCAN": {"cell_angstrom": [10.5, 10.5, 29.0], "elements": "Si O O Si O O Si O O O O O O O O O O O Si Si O Si O O O O Si Si O O Si O O Si Si O Si O Si Si O O O O Si Si O O O O O O O Si Si O O O Si Si Si O O Si O O O Si O O O Si O O O O Hf O O O O Hf O O O O Hf O O O O O O Hf O Hf O O Hf O O O O Hf Hf Hf Hf Hf O Hf Hf Hf Hf O Hf Hf Hf O Hf O O O O Hf O Hf O O O O O O O O O O Hf O O Hf O Hf O O Sr O Sr O O O O O O O Sr Sr O Ge O Sr Sr Ge", "tags": "001001101000110110010000100110111011001001111000011011011100100101110101111211211112112222121222212212221121211121221122111221112212122211222112111111111111111111", "positions_angstrom": [[9.808, 4.388, 5.958], [6.827, 3.411, 7.752], [6.637, 5.299, 15.757], [0.954, 9.727, 6.406], [6.502, 7.398, 5.41], [4.847, 6.62, 9.836], [2.945, 4.465, 9.075], [2.878, 5.903, 8.314], [8.64, 7.64, 9.735], [0.759, 0.532, 5.42], [5.803, 4.938, 5.962], [9.678, 7.114, 7.414], [5.066, 5.557, 12.252], [4.361, 3.037, 14.694], [9.866, 4.404, 7.573], [3.052, 8.356, 9.18], [0.946, 1.359, 10.855], [4.779, 7.23, 7.247], [6.358, 0.833, 6.394], [9.862, 1.606, 10.634], [8.28, 4.0, 5.564], [10.03, 7.358, 5.85], [0.396, 3.266, 5.465], [7.738, 0.859, 7.292], [6.336, 4.282, 10.289], [0.888, 8.255, 5.724], [6.811, 3.658, 6.156], [9.95, 6.984, 10.553], [2.356, 9.703, 11.436], [4.859, 0.7, 7.11], [10.452, 4.179, 9.057], [3.06, 7.261, 11.59], [6.133, 3.132, 12.675], [3.263, 0.778, 7.544], [5.816, 3.339, 9.067], [3.13, 4.774, 10.664], [3.914, 7.117, 8.59], [10.159, 9.804, 7.428], [5.656, 2.342, 14.037], [6.037, 6.415, 6.605], [4.265, 3.652, 8.571], [6.916, 8.79, 17.281], [5.709, 1.863, 9.727], [1.515, 3.757, 8.897], [4.032, 6.032, 11.139], [0.844, 1.93, 6.27], [7.196, 6.24, 7.764], [6.655, 10.052, 5.412], [10.175, 5.834, 5.284], [3.34, 0.823, 9.13], [10.272, 5.547, 9.915], [2.39, 1.992, 6.833], [0.734, 7.938, 10.352], [4.505, 0.883, 10.286], [7.415, 8.677, 5.807], [1.668, 0.871, 13.384], [9.678, 3.057, 9.926], [5.262, 10.049, 10.696], [9.21, 0.554, 7.939], [8.287, 7.394, 8.182], [2.107, 0.78, 11.868], [6.299, 2.237, 5.549], [8.869, 8.301, 5.162], [2.273, 8.34, 10.619], [10.222, 1.77, 7.47], [7.631, 5.336, 12.385], [9.012, 1.329, 11.941], [6.32, 4.538, 11.917], [7.6, 8.695, 7.449], [9.178, 0.509, 9.548], [2.43, 9.941, 7.074], [8.099, 6.826, 12.947], [3.97, -0.852, 17.992], [4.063, 4.378, 17.821], [5.964, 4.204, 20.098], [5.919, 8.038, 23.729], [-0.275, 2.807, 17.118], [3.661, 7.18, 19.105], [2.421, 8.041, 23.731], [9.953, 1.947, 18.868], [0.891, -0.477, 17.978], [9.363, -0.563, 17.448], [9.265, 3.8, 15.544], [4.166, 5.635, 21.727], [3.723, 1.625, 17.15], [7.785, 0.627, 17.76], [4.164, 1.637, 23.303], [9.417, 5.599, 23.688], [0.668, 8.36, 21.918], [2.418, 2.786, 23.74], [9.318, 8.329, 16.377], [5.915, 0.344, 23.674], [2.367, -0.722, 20.091], [2.418, 9.475, 22.197], [0.66, 0.389, 21.718], [5.92, 9.476, 22.201], [4.164, 0.385, 21.717], [2.094, 7.882, 16.672], [9.419, 9.479, 22.204], [9.419, 8.043, 23.736], [9.374, 4.536, 20.088], [4.169, 8.358, 21.912], [7.668, 0.388, 21.722], [4.169, 6.891, 23.307], [0.688, 0.673, 19.706], [7.338, 0.578, 19.656], [0.665, 1.637, 23.308], [3.233, 3.52, 16.262], [5.912, 2.786, 23.73], [3.836, 0.892, 19.121], [7.623, 5.006, 19.199], [0.679, 5.274, 19.571], [7.67, 6.892, 23.308], [8.459, 6.121, 17.687], [5.916, 4.226, 22.207], [2.416, 4.227, 22.213], [7.519, 7.115, 16.3], [7.839, 3.52, 17.757], [0.668, 6.893, 23.313], [9.416, 0.347, 23.678], [7.088, 8.028, 12.595], [5.041, 7.355, 16.513], [6.887, 2.487, 15.17], [9.418, 4.229, 22.214], [7.671, 5.637, 21.726], [2.128, 8.38, 18.607], [9.293, -0.513, 19.76], [6.127, 9.487, 19.956], [7.668, 3.111, 21.921], [7.672, 8.36, 21.915], [2.214, 1.891, 19.52], [2.418, 5.598, 23.684], [6.15, 6.45, 19.048], [2.414, 0.344, 23.669], [0.667, 3.113, 21.926], [5.921, 5.596, 23.678], [4.331, 5.276, 19.504], [0.605, 4.492, 17.753], [4.163, 3.108, 21.916], [7.666, 1.64, 23.308], [9.415, 2.788, 23.74], [5.411, 8.215, 18.478], [0.676, 7.123, 19.009], [0.664, 5.64, 21.73], [2.118, 0.03, 15.764], [1.41, 2.689, 15.954], [4.822, 9.086, 12.918], [5.674, 1.557, 19.306], [2.462, 4.618, 20.111], [8.502, 6.774, 14.492], [9.965, 0.868, 16.13], [3.568, 1.458, 11.518], [5.536, 0.74, 13.905], [3.385, 8.39, 14.521], [7.588, 9.92, 11.189], [10.096, 2.017, 14.001], [9.522, 7.033, 12.088], [7.555, 3.896, 16.044], [2.809, 5.522, 15.528], [5.829, 0.498, 16.446], [0.225, 6.297, 16.122], [3.464, 7.156, 15.739]]}, "run_times": ["melt and quench of 2 cells with the learned potential PET-MAD, 64 runs (162 atoms): 2,434 to 6,188 s each on 4 vCPUs (AMD EPYC, Intel Xeon).", "r²SCAN relaxation, 128 runs (162 atoms): 106 to 1,242 s each on 16 vCPUs (AMD EPYC, Intel Xeon).", "HSE06 single point, 4 runs (162 atoms): 413 to 866 s each on 16 vCPUs (AMD EPYC, Intel Xeon)."]}